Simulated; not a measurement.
{"formula": "ZnCr5S8", "space_group": "I-4m2", "property": "relaxed structure and formation energy", "method": {"name": "r²SCAN", "program": "dft", "known_error": "On compounds other than oxides and halides in our tests, it missed measured formation enthalpies by 0.06 eV per atom and volumes by 1.6% on average. Its competing phases and elements may have used any of our builds. Put on one zero, their energies agreed within 0.13 meV per atom in nine of ten, but about one magnetic run in fifty ended in another state."}, "notes": ["A learned potential took the relaxation's first steps, and DFT finished it. No distortion of lower symmetry was looked for, except any that an order of spins or orbitals brings, so the crystal may be unstable against one.", "The hull is built from a list of measured and predicted phases of these elements, in the same method. Most of those were relaxed by a learned potential and then loosely by DFT, which in a few left the potential's cell as it was.", "In our tests the cohesive energies of 22 transition metals missed by 0.4 eV per atom on average, and a compound carries its elements' errors in proportion.", "A label such as Cr1 counts that element's sites, in the structure's order.", "The formation energy is relative to hcp Zn, antiferromagnetic bcc Cr and orthorhombic S₈.", "r²SCAN can choose the wrong magnetic order, or give one to a crystal that really has none."], "caution": "Some of these results are doubtful; see the notes after them.", "values": {"formation_energy_eV_per_atom": -1.027, "energy_above_hull_meV_per_atom": 19, "cohesive_energy_eV_per_atom": 4.07, "band_gap_eV": 0.12, "gap_is_direct": false, "least_direct_gap_eV": 0.48, "density_g_per_cm3": 3.83, "volume_Å3_per_atom": 18.01, "magnetic_order": "ferromagnetic", "kind_of_order_is_decided_in_this_method": true, "net_moment_μB_per_formula_unit": 16.0, "dimensions_of_bonding": 3, "is_polar": false, "nearest_neighbours_Å": {"Zn–S": 2.34, "Cr–S": 2.35}, "neighbours": {"Zn": "4 S at 2.34 Å [ZnS₄ tetrahedron, angles 106 to 116°]", "Cr1": "4 S at 2.35 Å [CrS₄ tetrahedron, angles 105 to 119°]", "Cr2": "6 S (1 at 2.39, 2 at 2.41 and 3 at 2.43 Å) [CrS₆ octahedron, angles 82 to 97°]", "S1": "4 Cr (1 at 2.35, 2 at 2.41 and 1 at 2.43 Å)", "S2": "1 Zn at 2.34 Å and 3 Cr (1 at 2.39 and 2 at 2.43 Å)"}, "shortest_distances_of_other_pairs_Å": {"Cr–Cr": 3.51}, "lowest_mixture_of_other_formulas": [{"formula": "Cr3S4", "space_group": "C2/m", "share_of_atoms": 0.5, "formation_energy_eV_per_atom": -1.019, "structure_is_from": "the Materials Project"}, {"formula": "ZnCr2S4", "space_group": "Fd-3m", "share_of_atoms": 0.5, "formation_energy_eV_per_atom": -1.072, "structure_is_from": "the Materials Project"}], "energy_above_that_mixture_meV_per_atom": 19}, "structure": {"cell": {"a": 7.228, "c": 9.652}, "sites": [["Zn", "2a", 0, 0, 0], ["Cr", "2c", 0, 0.5, 0.25], ["Cr", "8i", 0.2506, 0, 0.3755], ["S", "8i", 0.2195, 0, 0.6263], ["S", "8i", 0.2746, 0, 0.1282]], "relaxed_in": "r²SCAN", "before_relaxation": {"source": "a calculated one from the Alexandria database", "space_group": "F-43m", "cell": {"a": 10.048}, "sites": [["Zn", "4a", 0, 0, 0], ["Cr", "4c", 0.25, 0.25, 0.25], ["Cr", "16e", 0.625, 0.625, 0.625], ["S", "16e", 0.3846, 0.3846, 0.3846], ["S", "16e", 0.8648, 0.8648, 0.8648]]}}, "notes_on_the_results": {"notes": ["The crystal's relaxation began in space group F-43m with 14 atoms in the primitive cell, and didn't keep that symmetry.", "Through its 4 S, Zn shares corners with 12 Cr. Through its 4 S, Cr1 shares corners with 12 Cr (Cr–S–Cr 115 to 125°). Through its 6 S, Cr2 shares edges with 6 Cr, and corners with 3 Zn and 3 Cr (Cr–S–Cr 115 to 125°).", "No other structure of this formula was found to lie lower.", "The gap depends on the magnetic order: on the k-points of the final runs in r²SCAN, an order with opposed spins at +6.9 meV per Cr has a gap about 0.5 eV wider than the given order's.", "The band gap is indirect, from Γ to the zone-boundary point k = (0, 0, 1). Both edges of the gap belong to the majority spin. The least direct gap within one spin lies at a point near k = (0, 0, 0.45). Here k is in the reciprocal axes of the conventional cell.", "Calculated moments can open a gap as narrow as this crystal's in one that is really a metal, as r²SCAN's do in TaSe₂, though a real gap may also be wider."]}, "run_times": {"relaxation_and_ground_state": ["The learned potential PET-OMat, first guess at the structure, which DFT may not use (14 atoms): 11 s on 4 vCPUs (AMD EPYC).", "r²SCAN single point, 16 runs (spin-polarised): from 10 s (14 atoms, 6×6×6 k-mesh, light settings) to 3.1 min (28 atoms, 108 k-points, light settings) on 4 vCPUs, summing to 13 min.", "r²SCAN single point, 4 runs (spin-polarised): from 10 s (14 atoms, 144 k-points) to 35 s (28 atoms, 216 k-points) on 16 vCPUs, summing to 99 s.", "r²SCAN relaxation, 5 runs (spin-polarised): from 64 s (28 atoms, 32 k-points, 5 steps) to 2.2 min (28 atoms, 72 k-points, 7 steps) on 4 vCPUs (Intel Xeon), summing to 6.8 min.", "r²SCAN single point with band energies, 3 runs (14 atoms, 144 k-points, spin-polarised): from 58 s (bands at 30 k-points) to 71 s (bands at 61 k-points) on 4 vCPUs (Intel Xeon), summing to 3.1 min.", "Together these used 2.0 vCPU-hours."]}}